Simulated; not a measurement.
{"reaction": "TeHMe → Te + CH4", "what": "Reductive elimination of H–Me from hydrido(methyl)tellurium, in the gas", "ligands": {"Me": "methyl"}, "about": "Each species is calculated as one uncharged molecule in vacuum, in its lowest form found, whatever its form in a real solid, liquid or vapour. Molecules are chosen to fill series, and some have never been made.", "series": ["Reductive elimination of H–Me from MHMe, in the gas", "Reductive elimination of H–X from TeHX, in the gas"], "method": {"program": "The DFT code, in Gaussian basis sets, with all electrons and scalar relativity (X2C).", "structures": "Shapes, conformers and spins were searched with the learned potential OrbMol-v2. The lowest few of each spin were then relaxed in PBE0-D3(BJ), which also gave the harmonic vibrations. That used x2c-TZVPPall on C and H, and the energies' basis on other atoms.", "energies": "Single points on those structures, each with a search for lower electronic states, in x2c-TZVPPall (quadruple zeta from K on) with added diffuse functions, and with no counterpoise correction. Open shells are unrestricted, and so is a singlet where that lowers it. Each species has the spin that is lowest in ωB97M-V, which is the main method. ωB97M(2) is a double hybrid.", "CCSD(T)": "On restricted Hartree–Fock orbitals, in x2c-TZVPPall, plus MP2's change on going to x2c-QZVPPall with added diffuse functions. Hf to Hg instead have cc-pwCVTZ-PP and cc-pwCVQZ-PP, with core potentials. The valence is correlated, with any shells just under it, and the rest is frozen. It isn't extrapolated to a complete basis.", "thermal_terms": "An ideal gas at 1 bar, of rigid rotors with PBE0-D3(BJ)'s unscaled harmonic vibrations. The entropy of modes under about 100 cm⁻¹ is damped by Grimme's formula. Only one conformer counts, so entropies and free energies of floppy molecules are rough. All the methods share these terms, and the spin–orbit shift.", "charges_and_bond_orders": "Intrinsic charges and spin populations come from the DFT code's own form of intrinsic atomic orbitals, and bond orders are Wiberg–Mayer indices in similar orbitals.", "spin_orbit_coupling": "Only degenerate radicals' first-order lowering is counted, from their PBE0 orbitals, or for a free atom from the DFT code's built-in PBE atom."}, "check_against_measurements": "This reaction counts as unchecked, as the check had too few cases like it. On 16 measured enthalpies of reductive elimination (of H2, CH4, SiH4 or a halogen, mostly from groups 13 and 14), ωB97M-V is off by a mean of 11 kJ/mol (3.7%), and passes the marks that were set beforehand.", "check_of_the_search": "Of 139 random reactions that were searched again, with 2.5 times the effort and other random starts, 0 of 263 species and 2 of 32 saddles came out over 4 kJ/mol lower. The largest fall in a barrier was 41 kJ/mol (13%). The reaction enthalpies moved by a mean of 0.1 kJ/mol (0.04%). That leaves out 1 whose repeat hadn't ended.", "doubts": ["Te has a degenerate ground state, whose spin–orbit lowering (about 27 kJ/mol to first order) is treated only roughly, and may be missed in part or wholly. Every method shares that error."], "products_less_reactants": {"enthalpy_at_298_K_kJ_per_mol": {"ωB97M-V": 53.3, "PBE0-D3(BJ)": 66.2, "r²SCAN-D4": 59.3, "ωB97M(2)": 61.5, "CCSD(T)": 58.3}, "agreement": "The 5 values agree on its sign. They span 13 kJ/mol, or 24% of ωB97M-V's.", "its_parts_kJ_per_mol": {"ωB97M-V electronic energy": 71.9, "spin–orbit shift": -26.6, "PBE0-D3(BJ) zero-point energy": 4.7, "heating to 298 K": 3.3}, "PBE0-D3(BJ)_entropy_at_298_K_J_per_mol_K": 90, "ωB97M-V_Gibbs_energy_at_1_bar_kJ_per_mol": {"298 K": 26, "500 K": 8, "700 K": -9}, "D3(BJ)_dispersion's_part_of_PBE0's_value_kJ_per_mol": 5.7}, "barrier": {"path": "One step, in the reactant's spin, in which a hydrogen moves from the centre to the ligand, which leaves. No other mechanism was searched, and one may be faster. No saddle in the product's spin was searched, nor the crossing to it, so the real rate may be higher or lower by powers of ten.", "search": "It's the lowest found in 16 tries with the learned potential OrbMol-v2, refined in PBE0-D3(BJ). It was followed downhill to both sides in PBE0-D3(BJ) too.", "check_against_measurements": "This reaction counts as unchecked, as the check had too few cases like it. A check on 9 measured activation energies (of β-hydride elimination from alkyls of B, Al and Ga, and of the decay of SiH4, Si2H6 and GeH4) missed its marks, as only 5 gave a saddle in PBE0. With ωB97M-V added for such saddles, 9 of the same cases give one, and ωB97M-V is off by a mean of 10 kJ/mol (6.3%), and most on Si2H6, whose saddle lies under its products. Its changes between like molecules are 83% off, and too few are clear for a verdict.", "notes": ["The saddle is a singlet, and leads to products of that spin or to their complex. Reaching the triplet product needs a change of spin, and a saddle in that spin may lie lower."], "from_the_separate_reactants_to_the_saddle_without_tunnelling": {"enthalpy_at_298_K_kJ_per_mol": {"ωB97M-V": 167.2, "PBE0-D3(BJ)": 163.4, "r²SCAN-D4": 162.0, "ωB97M(2)": 168.1, "CCSD(T)": 167.7}, "agreement": "The 5 values agree on its sign. They span 6 kJ/mol, or 4% of ωB97M-V's.", "its_parts_kJ_per_mol": {"ωB97M-V electronic energy": 175.9, "spin–orbit shift": -2.9, "PBE0-D3(BJ) zero-point energy": -5.5, "heating to 298 K": -0.3}, "PBE0-D3(BJ)_entropy_at_298_K_J_per_mol_K": -2, "ωB97M-V_Gibbs_energy_at_1_bar_kJ_per_mol": {"298 K": 168, "500 K": 168, "700 K": 169}, "D3(BJ)_dispersion's_part_of_PBE0's_value_kJ_per_mol": -0.1}, "saddle_in_PBE0-D3(BJ)": {"imaginary_wavenumber_cm⁻¹": 1042, "breaking": [{"bond": "Te–H", "length_Å": 1.729, "order": 0.61}, {"bond": "Te–C", "length_Å": 2.385, "order": 0.71}], "forming": [{"bond": "C–H", "length_Å": 1.429, "order": 0.36}], "moving_hydrogen's_intrinsic_charge_e": 0.15, "centre's_intrinsic_charge_e": -0.18, "atoms_Å": "Te 0.000 0.000 0.000; H -1.225 0.006 -1.220; C -0.540 0.821 -2.173; H -1.484 0.609 -2.686; H 0.281 0.398 -2.738; H -0.458 1.885 -1.994"}}, "rates": {"method": "Transition-state theory for this one path, with no tunnelling or recrossing. It's capped where the step or its reverse would outrun the collisions of hard spheres 5 Å across. No saddle in the product's spin was searched, nor the crossing to it, so the real rate may be higher or lower by powers of ten. It's the forward rate alone, in the high-pressure limit, so a small molecule at a reactor's pressure can be far slower, and a surface far faster. The rates aren't checked against measurements, and an error of 10 kJ/mol changes one 8-fold at 300 °C. The methods share their entropies, whose error can be tenfold too, and isn't in the spread.", "200 °C": {"log10_of_the_rate_per_s": {"ωB97M-V": -5.6, "PBE0-D3(BJ)": -5.1, "r²SCAN-D4": -5.0, "ωB97M(2)": -5.7, "CCSD(T)": -5.6}, "spread_across_methods_in_powers_of_ten": 0.7, "in_ωB97M-V": {"set_by": "the saddle", "ΔH_kJ_per_mol": 166, "log10_of_the_prefactor_of_exp(−ΔH/RT)_per_s": 12.8}}, "300 °C": {"log10_of_the_rate_per_s": {"ωB97M-V": -2.3, "PBE0-D3(BJ)": -1.9, "r²SCAN-D4": -1.8, "ωB97M(2)": -2.3, "CCSD(T)": -2.3}, "spread_across_methods_in_powers_of_ten": 0.6, "in_ωB97M-V": {"set_by": "the saddle", "ΔH_kJ_per_mol": 166, "log10_of_the_prefactor_of_exp(−ΔH/RT)_per_s": 12.8}}, "400 °C": {"log10_of_the_rate_per_s": {"ωB97M-V": 0.0, "PBE0-D3(BJ)": 0.3, "r²SCAN-D4": 0.4, "ωB97M(2)": 0.0, "CCSD(T)": 0.0}, "spread_across_methods_in_powers_of_ten": 0.5, "in_ωB97M-V": {"set_by": "the saddle", "ΔH_kJ_per_mol": 165, "log10_of_the_prefactor_of_exp(−ΔH/RT)_per_s": 12.9}}}, "species": [{"species": "TeHMe", "name": "hydrido(methyl)tellurium", "formula": "CH4Te", "spin": "singlet", "starts_relaxed": {"by the learned potential": 24, "by DFT, until clearly higher": 3}, "in_PBE0-D3(BJ)": {"bonds_to_the_centre": [{"ligand": "H", "count": 1, "distances_Å": {"Te–H": 1.658}, "bond_order": 0.99, "relaxed_force_constant_N_per_m": 273, "ligand's_intrinsic_charge_e": -0.02}, {"ligand": "Me", "count": 1, "distances_Å": {"Te–C": 2.141}, "bond_order": 1.01, "relaxed_force_constant_N_per_m": 218, "ligand's_intrinsic_charge_e": -0.12}], "angles_degrees": {"C–Te–H": [94]}, "centre's_charge_e": {"intrinsic": 0.14, "Bader": 0.42}, "dipole_moment_D": 1.2, "highest_filled_level_eV": -6.1, "orbital_gap_eV": 5.28, "zero_point_energy_kJ_per_mol": 112.7, "entropy_at_298_K_J_per_mol_K": 279, "strongest_harmonic_infrared_bands_[cm⁻¹,km/mol]": [[848, 8], [907, 19], [1260, 8], [2151, 49], [3084, 10]], "atoms_Å": "Te 0.000 0.000 0.000; H -1.505 0.488 0.497; C -0.182 0.919 -1.926; H -1.012 0.479 -2.469; H 0.749 0.714 -2.450; H -0.310 1.992 -1.813"}}, {"species": "Te", "name": "tellurium atom", "formula": "Te", "spin": "triplet", "⟨S²⟩_in_ωB97M-V": 2.003, "spins_tried": ["singlet", "triplet"], "electronic_energies_of_other_low_spins_over_this_one_kJ_per_mol": {"broken-symmetry singlet (a mixture of spins, with ⟨S²⟩ = 1.01 in ωB97M-V)": {"ωB97M-V": 29.7, "PBE0-D3(BJ)": 32.4, "r²SCAN-D4": 31.2, "ωB97M(2)": 35.5}}, "in_PBE0-D3(BJ)": {"centre's_intrinsic_spin_population": 2.0, "dipole_moment_D": 0.0, "highest_filled_level_eV": -6.29, "orbital_gap_eV": 2.26, "zero_point_energy_kJ_per_mol": 0.0, "entropy_at_298_K_J_per_mol_K": 183, "atoms_Å": "Te 0.000 0.000 0.000"}}, {"species": "CH4", "name": "methane", "formula": "CH4", "smiles": "C", "spin": "singlet"}], "run_times": ["search over shapes, conformers and spins, with the learned potential OrbMol-v2, 2 runs (5 to 6 atoms): 17 to 21 s each on 4 vCPUs (AMD EPYC).", "PBE0-D3(BJ) relaxations and vibrations, in the DFT code, 3 runs (1 to 6 atoms): 7 to 102 s each on 4 vCPUs (AMD EPYC).", "single points in four functionals, with PBE0's charges and bond orders, in the DFT code, 5 runs (1 to 6 atoms): 12 to 78 s each on 4 vCPUs (AMD EPYC).", "PBE0 single points without and with spin–orbit coupling, in the DFT code, 4 runs (1 to 6 atoms): 3 to 10 s each on 4 vCPUs (AMD EPYC).", "CCSD(T) in a triple-zeta basis, and MP2 in a quadruple-zeta one, in the DFT code, 2 runs (6 atoms): 14 to 16 s each on 8 vCPUs (AMD EPYC).", "CCSD(T) in a triple-zeta basis, and MP2 in a quadruple-zeta one, in the DFT code, 2 runs (1 to 5 atoms): 5 to 10 s each on 4 vCPUs (AMD EPYC).", "search for the saddle point, with the learned potential OrbMol-v2 (6 atoms): 64 s on 4 vCPUs (AMD EPYC).", "PBE0-D3(BJ) saddle search and vibrations, in the DFT code (6 atoms): 105 s on 4 vCPUs (AMD EPYC)."]}